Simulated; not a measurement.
{"film": "amorphous In–Ga–Zn oxide (In:Ga:Zn = 5:1:6)", "defect": "one added F", "series": "Added F atoms in amorphous In–Ga–Zn oxide (In:Ga:Zn = 5:1:6), from site to site", "method": "Plane-wave PAW DFT in our DFT code, at the one k-point (¼, ¼, ¼) and at the film's own fixed lattice. r²SCAN found the structures, with the middle of a smooth cutoff at 330 eV in the searches and then at 540 eV. HSE06, DD-PBE0 and HISS are single points at those structures, at 510 eV. DD-PBE0 has 1/ε∞ = 0.256 of exact exchange, by the film's calculated ε∞, and HISS is a double range-separated hybrid. An even number of electrons was relaxed without spin, and then tested for a lower magnetic state in r²SCAN, but not in the hybrids. \"HSE06, relaxed\" is no single point, but has each structure converged again in HSE06. At each charge DFT relaxed starting structures about the site. Where a first round of those gave a form of the wanted sort, with an even number of electrons, a learned potential proposed more. The lowest form of that sort was taken, which needn't be the lowest in the cell. Where hops were searched, it then settled, step by step, into any lower minimum that it reaches with its charge kept, either over less than 0.2 eV or, if that minimum is no hop away, by a way no higher than its lowest hop. The film wasn't annealed about it. Only the ion F⁻ was searched, between the film's atoms or in the place of an O that it pushes out. The first starts lay within about 3.5 Å of the chosen O, and were followed wherever they relaxed to. A formation energy has the Fermi level at the same method's conduction edge, counts F from ½F₂ at rest, and has Kumagai and Oba's correction for a charge's images. The edges are from a 2×2×2 mesh through Γ. Electrons that spread over more than a quarter of the atoms are the band's, and give no value. Atoms' charges and spins, lengths and harmonic wavenumbers are r²SCAN's, the last with all but the defect's own atoms held. A free energy adds the ideal gases, those atoms' modes and an O₂'s spin states, less the chosen O's three modes for each O of the film that those atoms include or replace, and no other change in the film's vibrations or edges. To see whether the glass itself had relaxed, each of r²SCAN's forms was undone and relaxed, which can miss a gain. A form one hop away wasn't, and may include one. It's the end of a hop that was recorded, and others may end lower. In, Ga and Zn count as bonded to O, F or N within 2.65, 2.35 and 2.5 Å, and to Cl within 0.35 more. Two anions are bonded within 2.1 Å, or 2.3 with Cl. A metal's count of O leaves out an added O₂. Its bond to O is broken or made if it passes that length by 0.15 Å on both sides. Coordinates are in Å from the middle of the defect's anions, or from the O that has most of a lone hole, as are a form's distances to the chosen site and to other forms. The film's change leaves out any atom that is added or taken out, with its bonds.", "film's_making": "The film is modelled by 7 cubic, periodic and stoichiometric cells of 162 atoms, with no surface and no hydrogen of their own. A learned potential cooled each from a melt, at 10 K/ps from 1,900 to 700 K, at no pressure. 1 more of this film's cells was dropped for beginning to crystallise. r²SCAN relaxed the cells to zero pressure, though a cube keeps a shear stress of about 1 GPa, and aged them: it put a vacancy (neutral, and +2) or a proton at each O, or a hydride beside each metal atom, relaxed, undid that and relaxed again, and kept any form that was over 0.04 eV lower with no O–O or metal–metal bond. A wider search can still find lower ones. A sputtered or ALD film isn't made so, and its structure may differ.", "known_errors": "At 30 sites of ten such defects in three compositions, r²SCAN's search was repeated with up to twice the starts and other random shakes. Of their 55 forms, 51 kept their energy within 0.05 eV. The other four differed by 0.3 to 0.5 eV (20 to 35% of r²SCAN's mean gap), two each way, so a search can miss a lower form. In cells four times as large, relaxed again in r²SCAN at the lower cutoff and with no new search, 55 formation energies moved by 0.13 eV, and 39 levels by 0.12 (root mean squares; both about 9% of that gap). Those of charged added O, of two holes and of two trapped electrons moved by up to 0.5. At the same structures, 16 r²SCAN levels differed in VASP by 0.04 eV, and 47 formation energies by 0.08 (root mean squares; 3 and 6% of that gap).", "lab_check": "No energy or level of this defect in an amorphous film was compared with a measurement, so those and their trends with composition are unchecked. In crystals, the enthalpies of making ZnF₂ and GaF₃ from their metals' oxides and F₂, with O₂ given off, were compared with measured ones, at 298 K and with r²SCAN's harmonic modes. HSE06's were 2.5% off (0.05 eV for each F; a root mean square), within our bar of 0.2 eV, r²SCAN's and DD-PBE0's 3%, and HISS's 6%. HSE06's gap of amorphous InGaZnO₄ is 21% under measured ones, and DD-PBE0's and HISS's are 8 to 9% over.", "cell": {"atoms": "In30 Ga6 Zn36 O90", "side_Å": 12.76, "film's_density_g/cm³": 6.14}, "site": "cell 2, site 109, an O that was chosen at random, apart from its cell's others", "cell's_gap_eV": {"r²SCAN": 1.1, "HSE06": 2.17, "DD-PBE0": 2.92, "HISS": 3.07, "HSE06, relaxed": 2.24}, "calculated_static_permittivity_in_the_correction": 13.6, "charges": [{"charge": "−1", "starting_structures": "54", "it_is": "a fluoride ion", "its_anions": [{"atom": "F", "its_metals_(and_how_many_O_each_has)": "Zn at 2.20 Å (3 O), In at 2.21 Å (5 O), In at 2.26 Å (5 O)", "Bader_charge_e": -0.8}], "from_the_chosen_site_Å": 5.19, "film's_change": {"furthest_move": "O by 0.92 Å", "move_over_0.5_Å": "5 O", "bonds_broken": "4 Zn–O", "bonds_made": "1 In–O and 3 Zn–O"}, "atoms_within_3.5_Å_xyz": "F 0.00 0.00 0.00; Zn 1.74 1.09 0.79; In 0.42 0.45 -2.13; In -0.96 -1.79 1.00; O 1.01 -1.66 1.81; O 2.30 0.91 -1.08; O -2.33 1.38 -0.18; O 1.21 -1.61 -2.03; O 0.51 2.37 1.56; In -1.53 1.82 1.62; O -1.39 -0.24 2.54; O -1.56 -0.22 -2.60; O -2.88 -1.57 0.05; O -0.84 -3.32 -0.46; Zn 3.09 -0.96 -1.23", "its_own_atoms'_wavenumbers_cm⁻¹": [347, 246, 228], "formation_energy_eV": {"r²SCAN": -2.86, "HSE06": -2.83, "DD-PBE0": -3.19, "HISS": -3.61, "HSE06, relaxed": -2.86}, "of_which_the_images'_correction_in_r²SCAN_eV": 0.14, "to_add_for_a_free_energy_eV": {"against": "1 bar of F₂", "100 °C": 0.32}}], "notes": ["At charge −1, the film doesn't go back once the defect is undone, but in r²SCAN stays 0.10 eV over where it began."], "note_on_the_runs": "A run of rough relaxations has up to four, with the time of all and the steps of the longest.", "run_times": ["rough r²SCAN relaxations of a search, in our DFT code, 17 runs (162 to 163 atoms): 65 to 1,895 s each on 4 vCPUs (AMD EPYC, Intel Xeon).", "relaxations with a learned potential, and not DFT (163 atoms): 6 s on one shared H100.", "r²SCAN relaxation and single point, in our DFT code, 3 runs (162 to 163 atoms): 164 to 344 s each on 8 vCPUs (AMD EPYC, Intel Xeon).", "single points in HSE06, DD-PBE0, HISS, with the search for lower states, in our DFT code (163 atoms): 40 s on one H100.", "HSE06 relaxation and single point, in our DFT code (163 atoms): 33 s on one H100.", "r²SCAN force constants by finite differences, in our DFT code, 2 runs (162 to 163 atoms): 193 to 400 s each on 8 vCPUs (AMD EPYC, Intel Xeon).", "the molecule F₂ in each method, with its modes, in our DFT code (2 atoms): 209 s on 8 vCPUs (AMD EPYC 9755).", "rough r²SCAN relaxations of a search, in our DFT code (162 atoms): 50 s on 8 vCPUs (AMD EPYC).", "single points in HSE06, DD-PBE0, HISS, with the search for lower states, in our DFT code (162 atoms): 48 s on one H200.", "HSE06 relaxation and single point, in our DFT code (162 atoms): 25 s on one H200.", "single points in r²SCAN, HSE06, DD-PBE0, HISS, with the search for lower states, in our DFT code (162 atoms): 124 s on one H200.", "single points in HSE06, with the search for lower states, in our DFT code (162 atoms): 35 s on one H200."]}